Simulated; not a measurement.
{"formula": "C7H12N4O5", "space_group": "P2_1", "property": "Bader charges", "method": {"name": "r²SCAN+rVV10, with Bader's analysis of the density", "program": "our DFT code", "known_error": "In our tests on over 100 crystals, our DFT code's and VASP's mean charges of an element differed by 0.01 e in the median, and by about 0.3 e at most, in perchlorates, where our DFT code's match a calculation with all the electrons."}, "notes": ["Sites are numbered by element in the order of the structure's list, and are given only where an element's atoms differ by 0.05 e or more.", "A Bader charge is not an oxidation state: in a salt it's usually smaller, and in an alloy it also counts how the atoms share the space.", "Our own script averages the atoms' charges, and gives any maximum of the density on a bond between two like atoms of a non-metal or metalloid to those atoms.", "The remaining notes are on the crystal's structure and ground state.", "In a crystal of molecules, the gap in r²SCAN+rVV10 was typically 35 to 45% narrower than by G₀W₀ in our tests."], "values": {"mean_charges_e": {"C": 0.69, "H": 0.24, "O": -1.19, "N": -0.44}, "charges_of_unlike_sites_e": {"C1": 0.43, "C2": 0.34, "C3": 0.5, "C4": 0.53, "C5": 0.87, "C6": 1.59, "C7": 0.58, "H1": 0.06, "H2": 0.07, "H3": 0.48, "H4": 0.05, "H5": 0.05, "H6": 0.04, "H7": 0.07, "H8": 0.06, "H9": 0.64, "H10": 0.65, "H11": 0.64, "H12": 0.06, "O1": -1.11, "O2": -1.2, "O3": -1.19, "O4": -1.2, "O5": -1.25, "N1": -1.31, "N2": 0.05, "N3": -0.34, "N4": -0.16}, "mean_basin_volumes_Å3": {"C": 6.4, "H": 4.7, "O": 15.3, "N": 13.5}}, "structure": {"cell": {"a": 7.041, "b": 6.087, "c": 11.205, "beta": 105.65}, "sites": [["C", "2a", 0.0397, 0, 0.0973], ["C", "2a", 0.1273, 0.4703, 0.5056], ["C", "2a", 0.1289, 0.3953, 0.8641], ["C", "2a", 0.2323, 0.8682, 0.1314], ["C", "2a", 0.2774, 0.2153, 0.235], ["C", "2a", 0.2942, 0.3223, 0.3607], ["C", "2a", 0.3473, 0.9729, 0.2535], ["H", "2a", -0.0045, 0.0323, -0.0022], ["H", "2a", 0.0246, -0.0025, 0.4927], ["H", "2a", -0.0001, 0.3615, 0.3193], ["H", "2a", 0.081, 0.354, 0.7655], ["H", "2a", 0.1743, 0.2447, 0.9174], ["H", "2a", 0.1957, 0.3546, 0.5793], ["H", "2a", 0.2094, 0.6245, 0.522], ["H", "2a", 0.2063, 0.6954, 0.1485], ["H", "2a", 0.3076, 0.7619, -0.0167], ["H", "2a", 0.3911, 0.8792, 0.426], ["H", "2a", 0.4153, 0.4698, 0.9149], ["H", "2a", 0.5068, 0.96, 0.2679], ["O", "2a", 0.0842, 0.2099, 0.1613], ["O", "2a", 0.2831, 0.8764, 0.3493], ["O", "2a", 0.2887, 0.5477, 0.8867], ["O", "2a", 0.3391, 0.8882, 0.0412], ["O", "2a", 0.4614, 0.343, 0.4313], ["N", "2a", 0.1281, 0.379, 0.3863], ["N", "2a", 0.2978, 0.9983, 0.7382], ["N", "2a", 0.3934, 0.3436, 0.165], ["N", "2a", 0.447, 0.9182, 0.778]], "relaxed_in": "r²SCAN+rVV10", "starting_structure": "a measured one from the Crystallography Open Database"}, "ground_state": {"method": "r²SCAN+rVV10", "program": "our DFT code", "energy_above_hull_meV_per_atom": 299, "magnetic_order": "none"}, "notes_on_the_results": {"notes": ["The remaining notes are on the crystal's structure and ground state.", "Its volume ends 7% smaller than in the measured structure from which it began. The calculation leaves out thermal and zero-point expansion."]}, "run_times": {"this_property": ["Our DFT code, r²SCAN+rVV10 single point with Bader charges (56 atoms, 90 k-points): 54 s on 16 vCPUs (Intel Xeon)."]}}